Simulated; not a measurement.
{"formula": "Ra2LuPuO6", "space_group": "Fm-3m", "property": "altermagnetism and spin splitting", "method": {"name": "r²SCAN+U (U = 1 eV on Pu)", "program": "dft", "known_error": "Its classing of a given order agreed with a second analysis for all 137 antiferromagnets in our tests, so it is as sure as the calculated order and structure."}, "notes": ["In the calculated order, spins are opposed in half of the Pu–Pu pairs at 6.15 Å and in all at 8.70 Å. The real crystal's pattern can be another.", "The values leave out spin–orbit coupling.", "The remaining notes are on the crystal's structure and ground state.", "Nearly all the compounds of Ra from which the hull is built are copies of like elements' compounds, so a missing competing phase is likelier than usual.", "The moments on plutonium are the spins alone, without the orbital moment, which opposes the spin and is usually as large or larger. The real moments on plutonium, and their order, may be quite different, or they may vanish.", "r²SCAN+U can choose the wrong magnetic order, or give one to a crystal that really has none."], "structure": {"cell": {"a": 8.704}, "sites": [["Ra", "8c", 0.25, 0.25, 0.25], ["Lu", "4a", 0, 0, 0], ["Pu", "4b", 0.5, 0.5, 0.5], ["O", "24e", 0.2537, 0, 0]], "relaxed_in": "r²SCAN+U (U = 1 eV on Pu)", "starting_structure": "a guess, made by putting other elements into another crystal's structure, with its cell estimated from like compounds, by learned potentials and a fit to DFT's volumes"}, "values": {"is_altermagnet": false, "largest_spin_moment_within_a_sphere_μB": 2.77}, "ground_state": {"method": "r²SCAN+U", "program": "dft", "energy_above_hull_meV_per_atom": 0, "magnetic_order": "antiferromagnetic"}, "notes_on_the_results": {"notes": ["It isn't an altermagnet, since a translation takes one spin's atoms to the other's, which makes the two spins' bands the same at every k-point. None of the orders that were searched is one."]}}